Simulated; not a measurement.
{"formula": "Pd5Zn2As", "space_group": "Pbam", "property": "plasma frequency and Fermi velocity", "method": {"name": "r²SCAN", "program": "The DFT code and BoltzTraP2 26.3.1", "known_error": "In our tests on 28 metals, its plasma frequencies missed the measured ones by 13% in the median and were mostly too high, most of all in the magnets Fe and FeSn, at 1.7 and 2.6 times the measured."}, "notes": ["BoltzTraP2 interpolated the bands from 396 irreducible k-points. The sums over the Fermi surface are at 300 K, without spin–orbit coupling. The plasma frequency is Drude's, unscreened. All electrons are taken to have one mean free path λ, which isn't calculated. Correlations that make electrons heavier are left out."], "structure": {"cell": {"a": 5.535, "b": 10.447, "c": 4.048}, "sites": [["Pd", "2a", 0, 0, 0], ["Pd", "4g", 0.1034, 0.2694, 0], ["Pd", "4h", 0.1834, 0.6014, 0.5], ["Zn", "4h", 0.1366, 0.8503, 0.5], ["As", "2c", 0, 0.5, 0]], "relaxed_in": "r²SCAN", "starting_structure": "a calculated one from the Alexandria database"}, "values": {"plasma_frequency_eV": 3.35, "rms_fermi_velocity_1e5_m_per_s": 4.3, "resistivity_times_mean_free_path_1e-16_ohm_m2": 20.4, "lowest_plasma_frequency_eV": 2.7, "highest_plasma_frequency_eV": 3.9, "resistivity_times_mean_free_path_along_best_axis_1e-16_ohm_m2": 16.0, "resistivity_times_mean_free_path_along_worst_axis_1e-16_ohm_m2": 29.5}, "ground_state": {"method": "r²SCAN", "program": "dft", "energy_above_hull_meV_per_atom": 0, "magnetic_order": "none"}, "notes_on_the_results": {"notes": ["The plasma frequency is 3.90 eV along a, 3.36 along c and 2.70 along b, with a root mean square of 3.35. On their own k-mesh, these sums have 0.34 states per eV and atom at the Fermi level.", "The resistivity times λ is 16.0 × 10⁻¹⁶ Ω m² along a, 19.6 along c and 29.5 along b, with a harmonic mean of 20.4."]}, "run_times": {"this_property": ["r²SCAN single point with band energies, 5 runs (16 atoms, 192 k-points): from 15 s (bands at 396 k-points) to 66 s (bands at 320 k-points) on 16 vCPUs, summing to 2.9 min.", "BoltzTraP2, band interpolation and Boltzmann transport, 3 runs (16 atoms): from 4 s (6 bands, 64 irreducible k-points) to 7 s (7 bands, 396 irreducible k-points) on 4 vCPUs (AMD EPYC), summing to 16 s.", "Together these used 48 vCPU-minutes."]}}